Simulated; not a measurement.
{"formula": "Rb3NdBi2Se6", "space_group": "C2/m", "property": "orbital make-up of the electronic states", "method": {"name": "r²SCAN+rVV10, with Löwdin's projections of the states", "program": "our DFT code", "known_error": "In our tests on 61 crystals, our DFT code and VASP agreed within 0.05 eV on a centre and 1 point on a share nine times in ten, but another choice of orbitals often changes a share by 10 to 60% of itself, and typically moves a centre by 0.1 eV, or by 0.3 for an early metal's d and 0.7 for a metal's p."}, "notes": ["Our DFT code projects the states on free atoms' orbitals, made orthogonal by Löwdin's method, and our own script averages over energy, so counts and shares are approximate.", "A shell's centre is the mean energy of the middle 80% of its filled states, over all its element's atoms, and its marks are the means around their 10% and 90% points. Its count includes its share of the bonds, so a formally empty shell has one too.", "Energies are from the valence-band top, and states are counted down to −17 eV. A shell may have gaps between its marks, so its centre is a mean and needn't be a level. Weight in a distant band can pull a mark far out, and the centre too.", "The shares of the highest filled and the lowest empty state are means over any states that are degenerate with them. Those within 0.3 eV can differ, since a flatter band nearby can outweigh that state.", "The rest of the states lies in shells that aren't named, such as most elements' outer s, or in no orbital, as between the atoms. Most metals' empty p shells aren't projected on, so their neighbours' counts and shares take in part of that weight.", "The d shell of Nd is wide enough to take in part of the neighbours' states, so its weight in the filled states can be too high.", "These states are calculated without spin–orbit coupling, which would split Bi 6p, Rb 4p and Se 4p.", "The remaining notes are on the crystal's structure and ground state.", "Nd is calculated as trivalent, with its 4f electrons held in the core, so their moment and levels are left out. Its PAW file is pslibrary's, regenerated with an added f projector that was set by agreement with VASP.", "Without spin–orbit coupling, the gap in r²SCAN+rVV10 of a compound of Pb, Bi or Po can be far wider than the real one, as it is in PbTe and Bi₂Te₃.", "With spin–orbit coupling a gap in r²SCAN+rVV10 is usually too narrow, so it needn't be nearer the real one than the gap without.", "The ground state's values with spin–orbit coupling are our DFT code's without it, plus the changes that VASP finds in r²SCAN, since our DFT code can't add it with our PAW files that hold 4f electrons in the core."], "caution": "The crystal's structure or ground state is in some doubt; see the notes after the results.", "values": {"filled_shells": {"Rb 4p": {"electrons_per_atom": 6.0, "centre_eV": -10.47, "lower_mark_eV": -10.8, "upper_mark_eV": -10.3}, "Nd 5d": {"electrons_per_atom": 1.8, "centre_eV": null, "lower_mark_eV": null, "upper_mark_eV": -0.6}, "Bi 6s": {"electrons_per_atom": 2.0, "centre_eV": -9.7, "lower_mark_eV": -12.7, "upper_mark_eV": -3.2}, "Bi 6p": {"electrons_per_atom": 2.2, "centre_eV": null, "lower_mark_eV": null, "upper_mark_eV": -1.9}, "Se 4p": {"electrons_per_atom": 4.8, "centre_eV": -1.39, "lower_mark_eV": -3.1, "upper_mark_eV": -0.4}}, "shares_within_0.3_eV_of_the_valence_band_top_percent": {"Se 4p": 84, "Bi 6s": 10, "Nd 5d": 3, "the rest": 3}, "shares_within_0.3_eV_of_the_conduction_band_bottom_percent": {"Bi 6p": 56, "Se 4p": 21, "Nd 5d": 1, "the rest": 21}, "shares_of_the_highest_filled_state_percent": {"Se 4p": 87, "Bi 6s": 11, "the rest": 2}, "shares_of_the_lowest_empty_state_percent": {"Bi 6p": 54, "Se 4p": 20, "the rest": 26}}, "structure": {"cell": {"a": 7.464, "b": 12.932, "c": 8.299, "beta": 107.44}, "sites": [["Rb", "2a", 0, 0, 0], ["Rb", "4g", 0, 0.3328, 0], ["Nd", "2d", 0, 0.5, 0.5], ["Bi", "4h", 0, 0.1666, 0.5], ["Se", "4i", 0.2334, 0, 0.7047], ["Se", "8j", 0.2357, 0.3326, 0.7044]], "relaxed_in": "r²SCAN+rVV10", "starting_structure": "a calculated one from the Alexandria database"}, "ground_state": {"method": "r²SCAN+rVV10", "program": "our DFT code", "energy_above_hull_meV_per_atom": 0, "magnetic_order_without_4f_moments": "none"}, "notes_on_the_results": {"notes": ["Part of Nd 5d lies far down, among the s bands, which pull its lower mark down to −10.6 eV, and can pull its centre too, which comes out at −2.44 eV, so neither is given as a value.", "Part of Bi 6p lies far down, among the s bands, which pull its lower mark down to −9.7 eV, and can pull its centre too, which comes out at −3.28 eV, so neither is given as a value.", "The highest energy at which Rb 4p holds most of the states is −10.14 eV, with no empty range between that and the next filled states.", "The remaining notes are on the crystal's structure and ground state.", "The ground state's band edges weren't searched for again with spin–orbit coupling, so its gap with that may be too wide."]}, "run_times": {"this_property": ["Our DFT code, r²SCAN+rVV10 single point with density of states (12 atoms, 4×4×4 k-mesh, 567-point k-mesh for the density of states): 29 s on 16 vCPUs (AMD EPYC)."]}}